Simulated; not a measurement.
{"series": "The ions of Zr(OMe)4L (L neutral), in the gas", "what_changes": "the ligand L", "about": "These values are gathered from the members' own records, and the series may have further members that aren't given here. A pair of members is compared in the methods that have both. The methods disagree on it if two put it in opposite orders, each by more than any stated margin, and it's otherwise too close to tell if one is within that margin. Signs are counted likewise. A percentage is null where the mean size is within the margin. Agreement between methods doesn't show that they're right.", "quantities": [{"quantity": "the vertical ionisation energy, in eV", "methods_and_checks": ["Single points in PySCF, in a triple-zeta basis with diffuse functions (quadruple zeta for CCSD(T)), on ωB97X-D3(BJ) structures, with a shared spin–orbit shift and, unless the value is vertical, zero-point energy. A member may never have been made. The check that follows covers only the members that are marked as within it. On 24 measured vertical ionisation energies of transition metals' compounds (d⁰ and d¹⁰ halides and oxides, metallocenes and two carbonyls), ωB97M-V is off by a mean of 0.22 eV (2.3%), which passes the limit of 5% that was set beforehand, as do its trends."], "members": [{"member": "Zr(OMe)4(CO) (L = CO, carbonyl)", "ωB97M-V": 9.56, "PBE0-D3(BJ)": 8.98, "r²SCAN-D4": 8.49, "B2GP-PLYP-D3(BJ)": 9.44}, {"member": "Zr(OMe)4(PH3) (L = PH3, phosphine)", "ωB97M-V": 9.3, "PBE0-D3(BJ)": 8.69, "r²SCAN-D4": 8.24, "B2GP-PLYP-D3(BJ)": 9.07}, {"member": "Zr(OMe)4(NH3) (L = NH3, ammine)", "ωB97M-V": 9.28, "PBE0-D3(BJ)": 8.66, "r²SCAN-D4": 8.22, "B2GP-PLYP-D3(BJ)": 9.11}, {"member": "Zr(OMe)4(NHMe2) (L = NHMe2, dimethylamine)", "ωB97M-V": 9.25, "PBE0-D3(BJ)": 8.61, "r²SCAN-D4": 8.14, "B2GP-PLYP-D3(BJ)": 9.05}, {"member": "Zr(OMe)4(NCMe) (L = NCMe, acetonitrile)", "ωB97M-V": 8.91, "PBE0-D3(BJ)": 8.39, "r²SCAN-D4": 7.94, "B2GP-PLYP-D3(BJ)": 8.97}, {"member": "Zr(OMe)4(OH2) (L = OH2, aqua)", "ωB97M-V": 9.59, "PBE0-D3(BJ)": 8.95, "r²SCAN-D4": 8.48, "B2GP-PLYP-D3(BJ)": 9.66}, {"member": "Zr(OMe)4(OMe2) (L = OMe2, dimethyl ether)", "ωB97M-V": 9.26, "PBE0-D3(BJ)": 8.69, "r²SCAN-D4": 8.21, "B2GP-PLYP-D3(BJ)": 9.09}, {"member": "Zr(OMe)4(SMe2) (L = SMe2, dimethyl sulfide)", "ωB97M-V": 8.86, "PBE0-D3(BJ)": 8.33, "r²SCAN-D4": 7.92, "B2GP-PLYP-D3(BJ)": 8.81}], "agreement": {"margin": 0.05, "all methods": {"on_each_member's_sign": {"agree": 8, "disagree": 0}, "on_each_pair's_order": {"agree": 20, "disagree": 0, "too_close_to_tell": 8}}, "PBE0-D3(BJ) against ωB97M-V": {"on_each_member's_sign": {"agree": 8, "disagree": 0}, "on_each_pair's_order": {"agree": 20, "disagree": 0, "too_close_to_tell": 8}, "mean_difference": -0.589, "mean_absolute_difference_as_percent_of_the_mean_size": 6.4, "mean_absolute_difference_in_changes_between_members_as_percent_of_their_mean_size": 18.4}, "r²SCAN-D4 against ωB97M-V": {"on_each_member's_sign": {"agree": 8, "disagree": 0}, "on_each_pair's_order": {"agree": 20, "disagree": 0, "too_close_to_tell": 8}, "mean_difference": -1.05, "mean_absolute_difference_as_percent_of_the_mean_size": 11.3, "mean_absolute_difference_in_changes_between_members_as_percent_of_their_mean_size": 22.9}, "B2GP-PLYP-D3(BJ) against ωB97M-V": {"on_each_member's_sign": {"agree": 8, "disagree": 0}, "on_each_pair's_order": {"agree": 20, "disagree": 0, "too_close_to_tell": 8}, "mean_difference": -0.101, "mean_absolute_difference_as_percent_of_the_mean_size": 1.4, "mean_absolute_difference_in_changes_between_members_as_percent_of_their_mean_size": 44.7}}}, {"quantity": "the adiabatic ionisation energy, in eV", "methods_and_checks": ["Single points in PySCF, in a triple-zeta basis with diffuse functions (quadruple zeta for CCSD(T)), on ωB97X-D3(BJ) structures, with a shared spin–orbit shift and, unless the value is vertical, zero-point energy. A member may never have been made. Each ion has the lowest form that any start reached. Other isomers weren't searched for, and may lie lower. The check that follows covers only the members that are marked as within it. On 23 measured adiabatic ionisation energies of transition metals' compounds (small oxides, carbonyls, Cp compounds and three monofluorides), ωB97M-V is off by a mean of 0.22 eV (2.9%), which passes the limit of 5% that was set beforehand, as do its trends."], "members": [{"member": "Zr(OMe)4(CO) (L = CO, carbonyl)", "ωB97M-V": 8.6, "PBE0-D3(BJ)": 8.42, "r²SCAN-D4": 8.26, "B2GP-PLYP-D3(BJ)": 8.58}, {"member": "Zr(OMe)4(PH3) (L = PH3, phosphine)", "note": "Zr(OMe)4(PH3)⁺ has 1 stretched or broken Zr–P bond (4.72 Å), 1 stretched or broken P–H bond (2.24 Å) and 1 new O–H contact at a bonding distance (0.99 Å). Without the long bonds, its pieces are C4H13O4Zr (Hirshfeld charge +0.83) and PH2 (Hirshfeld charge +0.17). So this value isn't comparable with an intact ion's.", "ωB97M-V": 7.61, "PBE0-D3(BJ)": 7.45, "r²SCAN-D4": 7.48, "B2GP-PLYP-D3(BJ)": 7.55}, {"member": "Zr(OMe)4(NH3) (L = NH3, ammine)", "ωB97M-V": 8.1, "PBE0-D3(BJ)": 7.93, "r²SCAN-D4": 7.83, "B2GP-PLYP-D3(BJ)": 8.13}, {"member": "Zr(OMe)4(NHMe2) (L = NHMe2, dimethylamine)", "note": "Zr(OMe)4(NHMe2)⁺ has 1 stretched or broken Zr–N bond (3.65 Å). Without the long bond, its pieces are C4H12O4Zr (Hirshfeld charge +0.27) and C2H7N (Hirshfeld charge +0.73). DFT tends to favour such a sharing of the charge falsely. So this value isn't comparable with an intact ion's.", "ωB97M-V": 7.77, "PBE0-D3(BJ)": 7.5, "r²SCAN-D4": 7.44, "B2GP-PLYP-D3(BJ)": 7.73}, {"member": "Zr(OMe)4(NCMe) (L = NCMe, acetonitrile)", "ωB97M-V": 7.84, "PBE0-D3(BJ)": 7.68, "r²SCAN-D4": 7.57, "B2GP-PLYP-D3(BJ)": 7.86}, {"member": "Zr(OMe)4(OH2) (L = OH2, aqua)", "ωB97M-V": 8.29, "PBE0-D3(BJ)": 8.14, "r²SCAN-D4": 8.04, "B2GP-PLYP-D3(BJ)": 8.33}, {"member": "Zr(OMe)4(OMe2) (L = OMe2, dimethyl ether)", "ωB97M-V": 8.08, "PBE0-D3(BJ)": 7.91, "r²SCAN-D4": 7.83, "B2GP-PLYP-D3(BJ)": 8.09}, {"member": "Zr(OMe)4(SMe2) (L = SMe2, dimethyl sulfide)", "note": "Zr(OMe)4(SMe2)⁺ has 1 stretched or broken Zr–S bond (3.83 Å). Without the long bond, its pieces are C4H12O4Zr (Hirshfeld charge +0.33) and C2H6S (Hirshfeld charge +0.68). They share the spin, and are closest at O and S (2.34 Å). DFT tends to favour such a sharing of the charge falsely. So this value isn't comparable with an intact ion's.", "ωB97M-V": 7.87, "PBE0-D3(BJ)": 7.66, "r²SCAN-D4": 7.56, "B2GP-PLYP-D3(BJ)": 7.82}], "agreement": {"margin": 0.05, "all methods": {"on_each_member's_sign": {"agree": 8, "disagree": 0}, "on_each_pair's_order": {"agree": 25, "disagree": 0, "too_close_to_tell": 3}}, "PBE0-D3(BJ) against ωB97M-V": {"on_each_member's_sign": {"agree": 8, "disagree": 0}, "on_each_pair's_order": {"agree": 25, "disagree": 0, "too_close_to_tell": 3}, "mean_difference": -0.184, "mean_absolute_difference_as_percent_of_the_mean_size": 2.3, "mean_absolute_difference_in_changes_between_members_as_percent_of_their_mean_size": 10.9}, "r²SCAN-D4 against ωB97M-V": {"on_each_member's_sign": {"agree": 8, "disagree": 0}, "on_each_pair's_order": {"agree": 25, "disagree": 0, "too_close_to_tell": 3}, "mean_difference": -0.269, "mean_absolute_difference_as_percent_of_the_mean_size": 3.4, "mean_absolute_difference_in_changes_between_members_as_percent_of_their_mean_size": 19.5}, "B2GP-PLYP-D3(BJ) against ωB97M-V": {"on_each_member's_sign": {"agree": 8, "disagree": 0}, "on_each_pair's_order": {"agree": 26, "disagree": 0, "too_close_to_tell": 2}, "mean_difference": -0.00875, "mean_absolute_difference_as_percent_of_the_mean_size": 0.4, "mean_absolute_difference_in_changes_between_members_as_percent_of_their_mean_size": 12.5}}}, {"quantity": "the adiabatic electron affinity, in eV", "methods_and_checks": ["Single points in PySCF, in a triple-zeta basis with diffuse functions (quadruple zeta for CCSD(T)), on ωB97X-D3(BJ) structures, with a shared spin–orbit shift and, unless the value is vertical, zero-point energy. A member may never have been made. Each ion has the lowest form that any start reached. Other isomers weren't searched for, and may lie lower. The check that follows covers only the members that are marked as within it. On 36 measured adiabatic electron affinities of transition metals' compounds (mostly oxides and carbonyls, with only two halides), ωB97M-V is off by a mean of 0.20 eV (9.8%), which passes the limit of 12% that was set beforehand, as do its trends."], "members": [{"member": "Zr(OMe)4(CO) (L = CO, carbonyl)", "ωB97M-V": 0.34, "PBE0-D3(BJ)": 0.56, "r²SCAN-D4": 0.71, "B2GP-PLYP-D3(BJ)": 0.3}, {"member": "Zr(OMe)4(PH3) (L = PH3, phosphine)", "note": "In ωB97M-V the anion lies above the neutral and a free electron, so it's at best metastable.", "PBE0-D3(BJ)": -0.24, "r²SCAN-D4": -0.1, "B2GP-PLYP-D3(BJ)": -0.46}, {"member": "Zr(OMe)4(NH3) (L = NH3, ammine)", "note": "The lowest form found of Zr(OMe)4(NH3)⁻ doesn't hold its electron in ωB97M-V."}, {"member": "Zr(OMe)4(NHMe2) (L = NHMe2, dimethylamine)", "note": "No form of Zr(OMe)4(NHMe2)⁻ was found that holds its electron and lies less than 1 eV above Zr(OMe)4(NHMe2), in ωB97X-D3(BJ) and without zero-point energy."}, {"member": "Zr(OMe)4(NCMe) (L = NCMe, acetonitrile)", "note": "Zr(OMe)4(NCMe)⁻ has 1 new Zr–C contact at a bonding distance (2.47 Å). So this value isn't comparable with an intact ion's.", "ωB97M-V": 0.21, "PBE0-D3(BJ)": 0.32, "B2GP-PLYP-D3(BJ)": 0.13}, {"member": "Zr(OMe)4(OH2) (L = OH2, aqua)", "note": "Zr(OMe)4(OH2)⁻ has 1 stretched or broken Zr–O bond (3.82 Å). Without the long bond, its pieces are C4H12O4Zr (Hirshfeld charge -0.85) and OH2 (Hirshfeld charge -0.15). So this value isn't comparable with an intact ion's. In ωB97M-V the anion lies above the neutral and a free electron, so it's at best metastable.", "ωB97M-V": -0.37, "PBE0-D3(BJ)": -0.28, "r²SCAN-D4": -0.22, "B2GP-PLYP-D3(BJ)": -0.43}, {"member": "Zr(OMe)4(OMe2) (L = OMe2, dimethyl ether)", "note": "Zr(OMe)4(OMe2)⁻ has 1 stretched or broken C–H bond (4.53 Å), 1 stretched or broken C–O bond (3.67 Å) and 1 new C–H contact at a bonding distance (1.10 Å). Without the long bonds, its pieces are C5H14O5Zr (Hirshfeld charge -0.96) and CH4 (Hirshfeld charge -0.04). So this value isn't comparable with an intact ion's.", "ωB97M-V": 1.02, "PBE0-D3(BJ)": 1.06, "r²SCAN-D4": 1.27, "B2GP-PLYP-D3(BJ)": 1.0}, {"member": "Zr(OMe)4(SMe2) (L = SMe2, dimethyl sulfide)", "note": "Zr(OMe)4(SMe2)⁻ has 1 stretched or broken C–S bond (3.89 Å). Without the long bond, its pieces are C5H15O4SZr (Hirshfeld charge -1.03) and CH3 (Hirshfeld charge +0.03). So this value isn't comparable with an intact ion's. That form came from a start with a ligand already split, which anions with most other ligands didn't have.", "ωB97M-V": 0.04, "PBE0-D3(BJ)": 0.01, "r²SCAN-D4": 0.27, "B2GP-PLYP-D3(BJ)": 0.03}]}, {"quantity": "the peak of the total cross section for ionisation by electrons, in Å²", "methods_and_checks": ["The binary-encounter-Bethe (BEB) model, on PySCF's Hartree–Fock orbitals with its threshold moved to DFT's ionisation energy, or on G₀W₀'s levels from ωB97X-D3(BJ). Both have core potentials beyond Ne. On 1 measured peak cross section of a transition metal's compound, BEB on Hartree–Fock's levels is off by 0.30 Å² (2.0%), but that is too few to judge."], "members": [{"member": "Zr(OMe)4(CO) (L = CO, carbonyl)", "BEB on Hartree–Fock's levels": 24.2, "BEB on G₀W₀'s levels": 27.6}, {"member": "Zr(OMe)4(PH3) (L = PH3, phosphine)", "BEB on Hartree–Fock's levels": 25.6, "BEB on G₀W₀'s levels": 30.0}, {"member": "Zr(OMe)4(NH3) (L = NH3, ammine)", "BEB on Hartree–Fock's levels": 25.1, "BEB on G₀W₀'s levels": 28.6}, {"member": "Zr(OMe)4(NHMe2) (L = NHMe2, dimethylamine)", "BEB on Hartree–Fock's levels": 29.9, "BEB on G₀W₀'s levels": 34.2}, {"member": "Zr(OMe)4(NCMe) (L = NCMe, acetonitrile)", "BEB on Hartree–Fock's levels": 27.9, "BEB on G₀W₀'s levels": 32.2}, {"member": "Zr(OMe)4(OH2) (L = OH2, aqua)", "BEB on Hartree–Fock's levels": 23.9, "BEB on G₀W₀'s levels": 27.2}, {"member": "Zr(OMe)4(OMe2) (L = OMe2, dimethyl ether)", "BEB on Hartree–Fock's levels": 28.7, "BEB on G₀W₀'s levels": 33.2}, {"member": "Zr(OMe)4(SMe2) (L = SMe2, dimethyl sulfide)", "BEB on Hartree–Fock's levels": 30.3, "BEB on G₀W₀'s levels": 35.6}], "agreement": {"BEB on G₀W₀'s levels against BEB on Hartree–Fock's levels": {"on_each_member's_sign": {"agree": 8, "disagree": 0}, "on_each_pair's_order": {"agree": 28, "disagree": 0}, "mean_difference": 4.13, "mean_absolute_difference_as_percent_of_the_mean_size": 15.3, "mean_absolute_difference_in_changes_between_members_as_percent_of_their_mean_size": 25.7}}}, {"quantity": "the mean static electronic polarisability, in Å³", "methods_and_checks": ["ωB97M-V without its VV10 term, in PySCF, with all electrons in x2c-TZVPPall and diffuse functions. The polarisability is the electronic part alone, from the dipole in small static fields. The check that follows covers only the members that are marked as within it. On 16 measured polarisabilities (of hydrides, halides, three metallocenes and OsO4), ωB97M-V is off by a mean of 0.31 Å³ (3.6%), which passes the limit of 6% that was set beforehand, as do its trends."], "members": [{"member": "Zr(OMe)4(CO) (L = CO, carbonyl)", "ωB97M-V": 19.0}, {"member": "Zr(OMe)4(PH3) (L = PH3, phosphine)", "ωB97M-V": 21.3}, {"member": "Zr(OMe)4(NH3) (L = NH3, ammine)", "ωB97M-V": 18.4}, {"member": "Zr(OMe)4(NHMe2) (L = NHMe2, dimethylamine)", "ωB97M-V": 21.9}, {"member": "Zr(OMe)4(NCMe) (L = NCMe, acetonitrile)", "ωB97M-V": 21.6}, {"member": "Zr(OMe)4(OH2) (L = OH2, aqua)", "ωB97M-V": 17.9}, {"member": "Zr(OMe)4(OMe2) (L = OMe2, dimethyl ether)", "ωB97M-V": 21.4}, {"member": "Zr(OMe)4(SMe2) (L = SMe2, dimethyl sulfide)", "ωB97M-V": 23.8}]}]}